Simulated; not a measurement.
{"formula": "FeTiO3", "space_group": "P1", "property": "a magnetic insulator's quasiparticle gap, and each spin's band edges", "method": {"name": "spin-polarised G₀W₀, starting from the crystal as relaxed in r²SCAN+U (U = 2.5 eV on Fe and 1.4 eV on Ti)", "program": "VASP 6.6.1; our DFT code", "settings": {"start": "r²SCAN+U"}, "as_run": ["The shifts are those of like states in self-consistent r²SCAN+U, at the edges' k-points and others near them in energy. That run has a U of 4 eV, starts from the collinear filling of the d orbitals, and tries no other."], "by_quantity": ["band gap, least direct gap: G₀W₀ from r²SCAN+U", "band gap: G₀W₀ from r²SCAN+U with spin–orbit coupling"], "spin_orbit_shift_from": {"band gap": "r²SCAN+U"}, "in_general": "One step of many-body perturbation theory corrects each spin's band edges, in the ground state's magnetic order. Multiplets and phonons are left out, as is spin–orbit coupling unless named. Against 15 magnets' measured, mostly optical gaps, G₀W₀ from r²SCAN missed by 0.35 eV on average. From HSE06 it was near for Mn²⁺, and otherwise 0.8–1.8 eV too wide. In one more, nearly gapless in r²SCAN, both were far too narrow. VASP calculates every self-energy. Our own scripts extrapolate its results in mesh and basis, carry the basis's effect from state to state by a fit, interpolate between k-points, and add spin–orbit shifts from r²SCAN+U, or else PBEsol+U.", "caveats": ["In tests on several magnets, a second GW code with other pseudopotentials gave gaps up to 0.6 eV wider or narrower, which the stated numerical error doesn't cover.", "Iron's U was chosen here to suit measured enthalpies, one measured voltage and the measured band gap of Fe₂O₃."]}, "caution": "Some of these results are doubtful; see the notes after them.", "structure": {"cell": {"a": 5.078, "b": 5.108, "c": 5.515, "alpha": 116.76, "beta": 90.01, "gamma": 119.75}, "sites": [["Fe", "1a", 0, 0, 0], ["Fe", "1a", 0.2949, 0.5789, 0.8706], ["Ti", "1a", 0.501, 0.9979, 0.497], ["Ti", "1a", 0.7912, 0.5811, 0.374], ["O", "1a", 0.0818, 0.7764, 0.1919], ["O", "1a", 0.2027, 0.8017, 0.6663], ["O", "1a", 0.426, 0.5145, 0.2059], ["O", "1a", 0.585, 0.4562, 0.6677], ["O", "1a", 0.6946, 0.1242, 0.2058], ["O", "1a", 0.8633, 0.0686, 0.6753]], "relaxed_in": "r²SCAN+U (U = 2.5 eV on Fe and 1.4 eV on Ti)", "starting_structure": "a measured one from the Crystallography Open Database"}, "values": {"band_gap_by_G₀W₀_from_r²SCAN+U_in_eV": 1.81, "least_direct_gap_within_one_spin_by_G₀W₀_from_r²SCAN+U_in_eV": 1.88, "splitting_of_the_conduction_edge_between_the_spins_by_G₀W₀_from_r²SCAN+U_in_eV": 0, "splitting_of_the_valence_edge_between_the_spins_by_G₀W₀_from_r²SCAN+U_in_eV": 0, "edges_in_opposite_spins_by_G₀W₀_from_r²SCAN+U": false, "band_gap_of_the_r²SCAN+U_run_from_which_G₀W₀_starts_in_eV": 1.56, "margin_from_the_conduction_edge_up_to_the_lowest_empty_d_level_by_G₀W₀_from_r²SCAN+U_in_eV": 0, "band_gap_by_G₀W₀_from_r²SCAN+U_with_spin–orbit_coupling_in_eV": 1.81, "splitting_of_the_conduction_edge_between_the_spins_by_G₀W₀_from_r²SCAN+U_with_spin–orbit_coupling_in_eV": 0, "margin_from_the_conduction_edge_up_to_the_lowest_empty_d_level_by_G₀W₀_from_r²SCAN+U_with_spin–orbit_coupling_in_eV": 0}, "notes_on_the_results": {"notes": ["G₀W₀ from r²SCAN+U, by VASP, on its structure and magnetic order from r²SCAN+U, with the screening's full dependence on frequency and without spin–orbit coupling or phonons. The start has a U of 2.5 eV on Fe and 1.4 eV on Ti, on which the result depends. G₀W₀'s self-energy takes that term's place.", "Band gap by G₀W₀: 1.81 eV, indirect. The least direct gap is 1.88 eV. That is in the zone of the magnetic cell, which is twice as large as the crystal's primitive cell and folds its bands.", "By their charge within the atoms' spheres, at the nearest k-points that were calculated, the states at the top are 83% Fe d, and those at the bottom 65% Ti d. In these runs r²SCAN+U's own gap is 1.56 eV. The electrons' permittivity ε∞, in the RPA on r²SCAN+U's orbitals, is 5.5 on the finest mesh. The quasiparticles' weights Z are 0.66 at the top and 0.71 at the bottom.", "Convergence: meshes of 8 and 12 k-points, with the screening and the empty bands cut off at 100 eV, put the two edge states 1.97 eV apart. Extrapolating the mesh changes that by 0.00 eV, and extrapolating the basis by −0.15 eV. These steps are numerical, and only their sum is G₀W₀'s gap. The basis's effect was found on a coarse mesh, in the chemical cell with parallel spins, with cutoffs of up to 400 eV, and carried to these states by a fit on their orbitals. The gap's numerical error is about ±0.17 eV, mostly from the basis.", "With spin–orbit coupling and the spins along c, the gap is 1.81 eV. The shifts are those of like states in self-consistent r²SCAN+U, at the edges' k-points and others near them in energy. That run has a U of 4 eV, starts from the collinear filling of the d orbitals, and tries no other."], "on_the_method": {"caveats": ["Its least direct gap is in the zone of its magnetic cell, which is larger than the crystal's primitive cell and folds its bands, so an indirect gap can appear direct.", "The gap's numerical error is about ±0.17 eV, mostly from the basis."], "uncertainty_of_the_calculation": {"band gap": "0.17 eV"}}}, "run_times": {"this_calculation": ["Our DFT code, r²SCAN+U single point with band energies (20 atoms, 192 k-points, bands at 4 k-points, spin-polarised): 33 s on 16 vCPUs (AMD EPYC)."]}}